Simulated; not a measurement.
{"formula": "RbMgPuCl6", "space_group": "P-31c", "property": "orbital make-up of the electronic states", "method": {"name": "r²SCAN+U (U = 1 eV on Pu), with Löwdin's projections of the states", "program": "dft", "known_error": "We haven't tested it with a U on an f shell, and without a U another choice of orbitals often changes a share by 10 to 60% of itself, and typically moves a centre by 0.1 eV, or by 0.3 for an early metal's d and 0.7 for a metal's p."}, "notes": ["The DFT code projects the states on free atoms' orbitals, made orthogonal by Löwdin's method, and our own script averages over energy, so counts and shares are approximate.", "A shell's centre is the mean energy of the middle 80% of its filled states, over all its element's atoms, and its marks are the means around their 10% and 90% points. Its count includes its share of the bonds, so a formally empty shell has one too.", "Energies are from the valence-band top, and states are counted down to −12 eV, or −17 for Rb 4p, Pu 6d and Cl 3p. A shell may have gaps between its marks, so its centre is a mean and needn't be a level. Weight in a distant band can pull a mark far out, and the centre too.", "The U lowers the filled states of the shell that it acts on and raises the empty ones, so these figures depend on its size.", "In reality the 5f states of Pu are much changed by spin–orbit coupling and by correlation, which are left out, so their figures are only a rough guide.", "The shares of the highest filled and the lowest empty state are means over any states that are degenerate with them. Those within 0.3 eV can differ, since a flatter band nearby can outweigh that state.", "The rest of the states lies in shells that aren't named, such as most elements' outer s, or in no orbital, as between the atoms. Most metals' empty p shells aren't projected on, so their neighbours' counts and shares take in part of that weight.", "The d shell of Pu is wide enough to take in part of the neighbours' states, so its weight in the filled states can be too high.", "These states are calculated without spin–orbit coupling, which would split Rb 4p.", "The remaining notes are on the crystal's structure and ground state.", "With spin–orbit coupling a gap in r²SCAN+U is usually too narrow, so it needn't be nearer the real one than the gap without.", "r²SCAN+U can choose the wrong magnetic order, or give one to a crystal that really has none."], "caution": "The crystal's structure or ground state is in some doubt; see the notes after the results.", "values": {"filled_shells": {"Rb 4p": {"electrons_per_atom": 6.0, "centre_eV": -9.95, "lower_mark_eV": -10.0, "upper_mark_eV": -9.9}, "Pu 6d": {"electrons_per_atom": 1.7, "centre_eV": null, "lower_mark_eV": null, "upper_mark_eV": -2.5}, "Pu 5f": {"electrons_per_atom": 5.2, "centre_eV": -0.57, "lower_mark_eV": -2.2, "upper_mark_eV": 0.0}, "Cl 3p": {"electrons_per_atom": 5.6, "centre_eV": -2.76, "lower_mark_eV": -3.9, "upper_mark_eV": -2.0}}, "shares_within_0.3_eV_of_the_valence_band_top_percent": {"Pu 5f": 93, "Cl 3p": 7, "the rest": 1}, "shares_within_0.3_eV_of_the_conduction_band_bottom_percent": {"Pu 5f": 92, "Cl 3p": 6, "the rest": 1}, "shares_of_the_highest_filled_state_percent": {"Pu 5f": 98, "Cl 3p": 2, "the rest": 1}, "shares_of_the_lowest_empty_state_percent": {"Pu 5f": 94, "Cl 3p": 4, "Pu 6d": 1, "the rest": 1}, "other_spins_edge_below_the_valence_band_top_eV": 1.9, "other_spins_edge_above_the_conduction_band_bottom_eV": 1.69, "top_and_bottom_have_opposite_spins": false}, "structure": {"cell": {"a": 6.885, "c": 14.269}, "sites": [["Rb", "2b", 0, 0, 0], ["Mg", "2c", "1/3", "2/3", 0.25], ["Pu", "2d", "2/3", "1/3", 0.25], ["Cl", "12i", 0.0239, 0.3816, 0.1473]], "relaxed_in": "r²SCAN+U (U = 1 eV on Pu)", "starting_structure": "a calculated one from the Alexandria database"}, "ground_state": {"method": "r²SCAN+U", "program": "dft", "energy_above_hull_meV_per_atom": 25, "magnetic_order": "ferromagnetic", "kind_of_order_is_decided_in_this_method": false}, "notes_on_the_results": {"notes": ["Part of Pu 6d lies far down, among the s bands, which pull its lower mark down to −15.0 eV, and can pull its centre too, which comes out at −6.04 eV, so neither is given as a value.", "The highest energy at which Rb 4p holds most of the states is −9.92 eV, and the next band begins 5.35 eV above that.", "The remaining notes are on the crystal's structure and ground state.", "The ground state's moments on plutonium are the spins alone, without the orbital moments that spin–orbit coupling brings. The real moments on plutonium, and their order, may be quite different, or they may vanish.", "The magnetic order is undecided, since the lowest states are too close to rank with confidence.", "An order of the f orbitals shifts atoms by up to 0.02 Å, which is averaged out in the structure that is given.", "The electrons with a U may settle in several states, and this is the lowest that a search found in this cell."]}, "run_times": {"this_property": ["r²SCAN+U single point with density of states (18 atoms, 75 k-points, 400-point k-mesh for the density of states, spin-polarised): 3.6 min on 16 vCPUs (Intel Xeon)."]}}